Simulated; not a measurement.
{"formula": "TiSi2", "space_group": "Fddd", "property": "dilute substitutional solute", "of": {"solute": "Al"}, "method": {"name": "r²SCAN supercell, relaxed in a fixed cell and corrected for its strain", "program": "dft", "known_error": "In pure non-magnetic metals, plain r²SCAN missed 22 measured heats of solution by 0.13 eV on average and up to 0.5, 32 changes of volume by 0.6 Å³ and up to 3.8, with transition metals' the worst, and 18 bindings with a vacancy by 0.07 eV and up to 0.2, and all three heats at saturation were 0.3 to 0.7 eV too high; no compound was checked."}, "notes": ["One atom of Al took the place of one of Si or Ti in a supercell of 48 atoms that repeats every 9.5 Å, and the atoms were relaxed in the fixed cell. Each of two unlike sites was calculated.", "No site between the atoms was calculated. Each relaxation kept its starting symmetry, so a lower form with less would have been missed. Zero-point motion and the entropy of vibrations are left out.", "The remaining notes are on the crystal's structure and ground state.", "A real form can lie above another if it is made at high pressure or temperature. DFT can also misrank two forms, as r²SCAN puts rutile above anatase, and hcp Co above bcc."], "values": {"replaces": "Si", "heat_of_solution_from_its_element_eV": 0.38, "chemical_potential_of_the_replaced_atom_for_that_heat_from_its_element_eV": 0.0, "heat_of_solution_at_saturation_eV": 0.71, "change_of_volume_Å3_per_solute_atom": 3.6}, "structure": {"origin_choice": 2, "cell": {"a": 4.777, "b": 8.229, "c": 8.523}, "sites": [["Ti", "8a", 0.125, 0.125, 0.125], ["Si", "16f", 0.125, 0.4624, 0.125]], "relaxed_in": "r²SCAN", "starting_structure": "a measured one from the Crystallography Open Database"}, "ground_state": {"method": "r²SCAN", "program": "dft", "energy_above_hull_meV_per_atom": 23, "magnetic_order": "none"}, "notes_on_the_results": {"notes": ["Its heat of solution on Si is 0.38 eV, counted from fcc Al (space group Fm-3m). That is for the growth of the host that favours the solute most, with a chemical potential, counted from the element at 0 K, of 0.00 eV for Si, in equilibrium with solid TiSi from the Materials Project. It would be 1.55 eV on Ti, in the growth that favours each. At saturation the heat on Si is 0.71 eV, with chemical potentials, counted from the elements at 0 K, of −0.33 eV for Al and 0.00 eV for Si, in equilibrium with solid Ti₄AlSi₇ (structure by analogy). The higher that is, the less dissolves.", "Relaxing moves the nearest atoms: 5 Si by 0.01 Å inwards on average; 5 Ti by 0.05 Å outwards on average. By the cell's stress and the host's bulk modulus, each atom of Al would swell the crystal by 3.6 Å³, or 26% of a mean atom's volume. No moment was put on the solute.", "The remaining notes are on the crystal's structure and ground state.", "The crystal lies 23 meV per atom above another structure of this formula, one from the Materials Project in space group Cmcm."]}, "run_times": {"this_property": ["Choice of a supercell: 3 s on 16 vCPUs (Intel Xeon).", "r²SCAN single point, 3 runs (6 atoms, 12×12×12 k-mesh): 8 to 13 s each on 4 vCPUs, summing to 33 s.", "r²SCAN single point, 4 runs (48 atoms): from 27 s (3×3×3 k-mesh, spin-polarised) to 96 s (6×6×6 k-mesh) on 16 vCPUs (AMD EPYC), summing to 3.5 min.", "r²SCAN relaxation in a fixed cell, 4 runs (48 atoms, 3×3×3 k-mesh): from 20 s (4 steps) to 25 s (5 steps) on 16 vCPUs (AMD EPYC), summing to 90 s.", "Together these used 84 vCPU-minutes.", "Its runs, timed or not, include those on the perfect crystal, but not any shared ones behind its elements' energies and its competing phases."]}}